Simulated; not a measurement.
{"formula": "TlTbSe2", "space_group": "R-3m", "property": "infrared spectrum", "method": {"name": "r²SCAN+rVV10, from the harmonic vibrations at Γ and the Born charges, with the response to a field in r²SCAN", "program": "our DFT code", "known_error": "In our tests of r²SCAN on 200 measured infrared and Raman lines of 41 crystals, half of the frequencies were within 1.6% and nine in ten within 7%, soft ones worst, but no intensity was compared with a measurement; none of those tests used our PAW files with 4f in the core."}, "notes": ["By symmetry, the optical modes are A1g + Eg, seen in Raman spectra alone; and 2A2u + 2Eu, seen in infrared spectra alone.", "Only a few kinds of bond are examined in naming a mode's motion, so it may also stretch others.", "The lines are at their harmonic, transverse frequencies. Stability away from Γ wasn't calculated. Intensities are areas, averaged over directions and for a mole of the formula as it's written. A relative one has the largest as 100, and is null where symmetry forbids the line. Brackets give the direction of the field that is absorbed. Only the main shares of the kinetic energy are given.", "The values leave out spin–orbit coupling.", "The remaining notes are on the crystal's structure and ground state.", "Tb is calculated as trivalent, with its 4f electrons held in the core, so their moment and levels are left out. Its PAW file is pslibrary's, regenerated with an added f projector that was set by agreement with VASP.", "The gap in r²SCAN+rVV10 is typically 20 to 30% too narrow, by our tests.", "The ground state's values with spin–orbit coupling are our DFT code's without it, plus the changes that VASP finds in r²SCAN, since our DFT code can't add it with our PAW files that hold 4f electrons in the core."], "values": {"infrared_active_lines": 4, "strongest_line_cm-1": 126, "its_intensity_km_per_mol": 667, "total_intensity_km_per_mol": 1007, "highest_polar_longitudinal_frequency_cm-1": 199, "lines": [{"frequency_cm-1": 44, "symmetry": "Eu (⊥ c)", "relative_intensity": 3, "raman_active": false, "kinetic_energy": "Tl 60%, Tb 25%"}, {"frequency_cm-1": 67, "symmetry": "A2u (∥ c)", "relative_intensity": 21, "raman_active": false, "kinetic_energy": "Tl 58%, Se 33%"}, {"frequency_cm-1": 126, "symmetry": "Eu (⊥ c)", "relative_intensity": 100, "raman_active": false, "kinetic_energy": "Se 55%, Tb 45%", "motion": "stretches Tb–Se"}, {"frequency_cm-1": 132, "symmetry": "Eg", "relative_intensity": null, "raman_active": true, "kinetic_energy": "Se 100%"}, {"frequency_cm-1": 165, "symmetry": "A2u (∥ c)", "relative_intensity": 26, "raman_active": false, "kinetic_energy": "Tb 61%, Se 36%", "motion": "stretches Tb–Se"}, {"frequency_cm-1": 166, "symmetry": "A1g", "relative_intensity": null, "raman_active": true, "kinetic_energy": "Se 100%"}]}, "structure": {"cell": {"a": 4.147, "c": 23.076}, "sites": [["Tl", "3a", 0, 0, 0], ["Tb", "3b", 0, 0, 0.5], ["Se", "6c", 0, 0, 0.2356]], "relaxed_in": "r²SCAN+rVV10", "starting_structure": "a calculated one from the Materials Project"}, "ground_state": {"method": "r²SCAN+rVV10", "program": "our DFT code", "energy_above_hull_meV_per_atom": 0, "magnetic_order_without_4f_moments": "none"}, "notes_on_the_results": {"notes": ["The Born charges, as means over directions and each element's atoms, are 2.20 for Tl, 3.77 for Tb and −2.98 for Se. A line's dipole needn't follow from the mean Born charges, since their principal values run from 1.69 to 3.20 for Tl and from 2.79 to 4.27 for Tb."]}, "run_times": {"this_property": ["Our DFT code, r²SCAN+rVV10 finite-difference Γ-point phonons with their ground state (4 atoms, 196 k-points): 56 s on 16 vCPUs (AMD EPYC).", "Our DFT code, r²SCAN DFPT permittivity and Born charges with their ground state (4 atoms, 196 k-points, 256-point k-mesh for the field's response in a reduced basis, 2,376-point k-mesh for the sum of the electric susceptibility): 4.0 min on 4 vCPUs (AMD EPYC).", "Together these used 31 vCPU-minutes."]}}